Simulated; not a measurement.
{"formula": "MgZn2S3", "space_group": "Imm2", "property": "point defect", "of": {"defect": "N on S's site", "site": ["S", "2b", 0, 0.5, 0.2335]}, "method": {"name": "HSE06 supercell at one k-point, with the atoms held where r²SCAN left them after a search in PBEsol, and corrected for its size", "program": "VASP 6.6.1, with our DFT code for the band gap and the permittivities, and pydefect 0.10.1 for the correction", "known_error": "Only two deep acceptors' levels were checked, which were 0.06 and 0.13 eV deeper than measured; it binds localised holes less deeply than our study in r²SCAN, by up to 2 eV in the widest gaps."}, "notes": ["VASP then ran HSE06 on six of the defect's structures and on the perfect cell, with the atoms held. Those are the states that were stable in r²SCAN or might become so, and the hybrid hasn't tested any other charge. The valence-band top is the perfect cell's highest level, moved by r²SCAN's step from its k-point to the true top, and the gap of 3.7 eV is HSE06's by our DFT code.", "Each charge's spin was chosen at a k-point that splits degenerate levels, and in PBEsol unless another came close there, so a higher one may be the true one. Only the nearest neighbours are listed, so longer bonds may be left out.", "The remaining notes are on the crystal's structure and ground state.", "The gap in r²SCAN is typically 20 to 30% too narrow, by our tests."], "caution": "Some of these results are doubtful; see the notes after them.", "values": {"host_band_gap_eV": 3.69, "stable_charges": null, "transition_levels": [{"charges": "+3/+2", "above_valence_band_eV": 0.05, "below_conduction_band_eV": 3.65}, {"charges": "+2/0", "above_valence_band_eV": null, "below_conduction_band_eV": null}, {"charges": "0/-1", "above_valence_band_eV": 0.64, "below_conduction_band_eV": 3.05}]}, "structure": {"cell": {"a": 3.869, "b": 11.63, "c": 5.489}, "sites": [["Mg", "2a", 0, 0, 0], ["Zn", "4d", 0, 0.3315, 0.001], ["S", "2b", 0, 0.5, 0.2335], ["S", "4d", 0, 0.1716, 0.2585]], "relaxed_in": "r²SCAN", "starting_structure": "a calculated one from the Alexandria database"}, "ground_state": {"method": "r²SCAN", "program": "our DFT code", "energy_above_hull_meV_per_atom": 21, "magnetic_order": "none"}, "notes_on_the_results": {"notes": ["Charges from +3 to −1 were calculated, in a supercell of 48 atoms whose images lie 9.5 Å apart. There, at one mean-value k-point, away from Γ, VASP relaxed 21 defect structures with PBEsol, and then, with r²SCAN, the best at each charge that the defect held. A relaxation stops, often at its first step in the second functional, once it is predicted to gain under 4 meV more in the first or 8 meV in the second, and that gain is counted. One that runs out of steps may have up to 50 meV left. The size correction (after Kumagai and Oba) uses a static permittivity of 7.7 to 7.9 by axis. Of two sites it is on the one that is lowest at a charge of −1, by 0.15 eV in PBEsol. Its other charges were started only there, and on another site its levels may differ.", "The study in r²SCAN has these doubts. The closed shell at a charge of +1 came out unstable beside a stable open one, from whose structure it wasn't started. So a lower form or spin of it may have been missed, and its energy and levels aren't settled. The hybrid ran only on its structures, so a level beside a charge of +1 isn't settled here either.", "As the Fermi level rises through the gap, the defect's charge seems to go from +3 to +2, then 0, then −1. (+3/+2) lies 0.05 eV above the valence-band top and 3.65 eV below the conduction-band bottom. (+2/0) isn't settled, and came out 0.44 eV above the valence-band top and 3.25 eV below the conduction-band bottom. It takes more than one electron at once (negative U), and there the charge +1 lies 0.25 eV higher. (0/−1) lies 0.64 eV above the valence-band top and 3.05 eV below the conduction-band bottom.", "Counting from the valence-band top, the study from r²SCAN's energies, in the same gap, has (+3/+2) at 0.13 eV; (+2/0) unsettled at 0.22 eV; (0/−1) at 0.91 eV. That study's energy at a charge of 0 isn't plain r²SCAN's, whose self-interaction tends to spread a carrier. The trapped hole's energy is taken from its orbital, as calculated in the same structure without that carrier. Not all of that study's levels are settled.", "At a charge of −1, it has 2 Zn at 1.95 Å and 2 Mg at 2.02 Å, where S had 2 Zn at 2.34 Å and 2 Mg at 2.43 Å. At a charge of 0, with one unpaired electron and 78% of the atoms' spin on one N, it has 2 Zn at 2.00 Å and 2 Mg at 2.16 Å, where S had 2 Zn at 2.34 Å and 2 Mg at 2.43 Å. At a charge of +2, with one unpaired electron and 88% of the atoms' spin on one S and one N, it has 1 S at 1.67 Å, 1 Zn at 2.09 Å and 2 Mg at 2.14 Å, where S had 2 Zn at 2.34 Å and 2 Mg at 2.43 Å (of which 1 Zn is now 3.15 Å away), and lies 0.3 Å off the site, and one S atom has moved 2.2 Å towards the defect's site. At a charge of +3, with two unpaired electrons and 84% of the atoms' spin on one N and one S, it has 1 S at 1.58 Å, 2 Mg at 2.17 to 2.20 Å and 1 Zn at 2.47 Å, where S had 2 Zn at 2.34 Å and 2 Mg at 2.43 Å (of which 1 Zn is now 3.32 Å away), and lies 0.3 Å off the site, and one S atom has moved 2.5 Å towards the defect's site.", "At a charge of +3, HSE06 leaves a force of 1.2 eV/Å, net of any in the perfect cell, on an atom, so that state might gain up to some tenths of an eV by relaxing. With self-interaction taken out, the study in r²SCAN traps a hole 0.91 eV from the valence-band top, at a charge of 0. Methods can differ by half an eV or more on such a carrier, even on one structure.", "That near the valence-band top, and at so high a charge, (+3/+2) may not lie in the gap at all, given the error of the correction for the cell's size.", "HSE06 often makes so wide a gap too narrow, by a few tenths of an eV or, in the widest, by over 2 eV, so levels may lie further from one edge or both than is given, and one just inside the true gap may be missed.", "Another form of this crystal is 4 meV per atom lower, so this one may be unstable to a distortion that this supercell can't hold."]}, "run_times": {"this_property": ["Our DFT code, r²SCAN single point (6 atoms, 72 k-points): 8 s on 4 vCPUs (AMD EPYC).", "Our DFT code, HSE06 single point (6 atoms, 48 k-points): 18 s on 16 vCPUs (AMD EPYC).", "Our DFT code, r²SCAN single point with band energies (6 atoms, 144 k-points, bands at 4 k-points): 8 s on 4 vCPUs (AMD EPYC).", "Our DFT code, r²SCAN DFPT Γ-point phonons, permittivity and Born charges with their ground state (6 atoms, 72 k-points, further k-points of its own for the field's response): 30 s on 4 vCPUs (AMD EPYC).", "pydefect, finite-size charge corrections, 31 runs: 2 to 4 s each on 4 vCPUs, summing to 79 s.", "Its runs, timed or not, include those on the perfect crystal, and the semilocal search for the defect's structures."]}}